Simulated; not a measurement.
{"material": "Fm-3m TiC(100) on Fm-3m Ni(100)", "family": "joints between two conductors", "design": {"substrate": "Ni", "film": "TiC", "fit": 1}, "method": "One abrupt interface between two stoichiometric slabs in vacuum, at 0 K, with the film strained to the substrate. Indices are on the axes of each space group's standard setting. Each crystal was relaxed beforehand in r²SCAN+rVV10 in VASP. The learned potential PET-MAD ranked its faces and endings, and with D3 chose the arrangement, and but for magnetic metals and some other magnets set the film's thinning and inner displacements and each slab's far face, which DFT holds as they are. r²SCAN+rVV10 in our DFT code (PAW, 480 eV, dipole correction) relaxed up to 6 Å on each side of the interface, and the same atoms of each slab alone, for up to three pairs of endings. The values are those of the pair with the highest work of separation less the cost of its two cuts, which is the potential's less what the bare slabs gain in DFT.", "check_against_measurements": {"summary": "The works were compared with published values for 30 pairs. The 6 pairs of solid elements, whose values rest on estimated surface energies, were 0.27 J/m² off (root mean square), but the 24 of a metal on a carbide, nitride or boride, mostly measured as liquid drops and then raised by 28% (the median by which the solid metals' calculated surface energies exceed their liquids' measured surface tensions), were 1.3 J/m² too high on average, and their differences hardly beat predicting none (1.15 against 1.26 J/m²). The work functions of 41 faces, nearly all of elements, were 0.31 eV off, and 0.11 eV too low on average. Works between other compounds, and the distance, are unchecked. About a fifth of the library was added after this comparison: most of its magnets, ordered alloys and semimetals, every crystal of over 24 atoms, and those with Pr, Nd or a noble gas.", "properties": {"work of separation": {"bar": "missed, with an error in a change of 1.18 J/m², against a bar of 0.45 and 1.44 for predicting no change", "least_change_taken_as_resolved": "1.45 J/m²"}, "contact potential": {"bar": "missed, with an error in a change of 0.41 eV, against a bar of 0.30 and 0.82 for predicting no change", "least_change_taken_as_resolved": "0.45 eV"}}}, "warnings": ["Nothing tests how far the two crystals would react in time, or whether this interface could be grown. Other faces, endings or oxygen contents can give very different values."], "substrate": {"formula": "Ni", "space_group": "Fm-3m", "lattice_lengths_A": [3.469, 3.469, 3.469], "face": "(100)", "cells_in_the_ending": 1, "outer_planes_before_relaxing": "Ni, Ni at 1.7 Å", "bare_work_function_eV": 5.06}, "film": {"formula": "TiC", "space_group": "Fm-3m", "lattice_lengths_A": [4.326, 4.326, 4.326], "face": "(100)", "cells_in_the_ending": 1, "outer_planes_before_relaxing": "TiC, TiC at 2.2 Å", "on_the_relaxed_bare_face": "each element's outermost atom lies at a depth of 0.0 Å for C and 0.1 Å for Ti", "note": "The lattice lengths are the unstrained crystal's, and the bare levels the strained film's.", "bare_work_function_eV": 4.64}, "fit": "5 cells of TiC(100) on 8 of Ni(100), with [031] along [001], in 48.1 Å² and 116 atoms; the film is strained by +1.4% and +1.4% in the plane and −0.5% along its normal", "values": {"work_of_separation_J_per_m2": 3.57, "shortest_distance_across_A": 1.97, "contact_potential_eV": -0.43}, "standard_errors": {}, "definitions": {"work_of_separation_J_per_m2": "The energy to part the interface into two relaxed slabs, with the film still strained.", "shortest_distance_across_A": "The shortest distance between an atom of the substrate and one of the film.", "contact_potential_eV": "The film's work function less the substrate's, on the bare faces that join."}, "search": ["the learned potential PET-MAD, with D3's dispersion, relaxed 32 placings, and has a work of separation of 4.07 J/m² for this one", "TiC ends, before relaxing and in one cell of its face, in TiC, TiC at 2.2 Å", "in the search, ferromagnetic Ni kept its bulk's structure throughout"], "other_endings": [], "bonding": "shortest distance across 1.97 Å (C–Ni, the film's atom first); contacts within 1.17 times their covalent radii and 0.7 Å of both atoms' shortest: C–Ni 16.6 per nm² at 1.97–2.11 Å, Ti–Ni 16.6 per nm² at 2.37–2.62 Å", "structure": {"cell_A": [[4.906, 4.906, 0.0], [-4.906, 4.906, 0.0], [0.0, 0.0, 38.4]], "symbols": "Ni Ni Ni Ni Ni Ni Ni Ni Ni Ni Ni Ni Ni Ni Ni Ni Ni Ni Ni Ni Ni Ni Ni Ni Ni Ni Ni Ni Ni Ni Ni Ni Ni Ni Ni Ni Ni Ni Ni Ni Ni Ni Ni Ni Ni Ni Ni Ni Ni Ni Ni Ni Ni Ni Ni Ni Ti C Ti C Ti C Ti C Ti C Ti C Ti C Ti C Ti C Ti C Ti C Ti C Ti C Ti C Ti C Ti C Ti C Ti C Ti C Ti C Ti C Ti C Ti C Ti C Ti C Ti C Ti C Ti C Ti C Ti C", "substrate_atoms": 56, "positions_from_the_learned_potential_A": [[-2.45, 2.45, 7.64], [-1.23, 3.68, 9.38], [-2.45, 2.45, 11.11], [-1.23, 3.68, 12.85], [-2.45, 2.45, 14.58], [-1.23, 3.68, 16.32], [-2.45, 2.45, 18.05], [-2.45, 4.91, 7.64], [-1.23, 6.13, 9.38], [-2.45, 4.91, 11.11], [-1.23, 6.13, 12.85], [-2.45, 4.91, 14.58], [-1.23, 6.13, 16.32], [-2.45, 4.91, 18.05], [0.0, 0.0, 7.64], [1.23, 1.23, 9.38], [0.0, 0.0, 11.11], [1.23, 1.23, 12.85], [0.0, 0.0, 14.58], [1.23, 1.23, 16.32], [0.0, 0.0, 18.05], [0.0, 2.45, 7.64], [1.23, 3.68, 9.38], [0.0, 2.45, 11.11], [1.23, 3.68, 12.85], [0.0, 2.45, 14.58], [1.23, 3.68, 16.32], [0.0, 2.45, 18.05], [0.0, 4.91, 7.64], [1.23, 6.13, 9.38], [0.0, 4.91, 11.11], [1.23, 6.13, 12.85], [0.0, 4.91, 14.58], [1.23, 6.13, 16.32], [0.0, 4.91, 18.05], [0.0, 7.36, 7.64], [1.23, 8.59, 9.38], [0.0, 7.36, 11.11], [1.23, 8.59, 12.85], [0.0, 7.36, 14.58], [1.23, 8.59, 16.32], [0.0, 7.36, 18.05], [2.45, 2.45, 7.64], [3.68, 3.68, 9.38], [2.45, 2.45, 11.11], [3.68, 3.68, 12.85], [2.45, 2.45, 14.58], [3.68, 3.68, 16.32], [2.45, 2.45, 18.05], [2.45, 4.91, 7.64], [-1.23, 1.23, 9.38], [2.45, 4.91, 11.11], [-1.23, 1.23, 12.85], [2.45, 4.91, 14.58], [-1.23, 1.23, 16.32], [2.45, 4.91, 18.05], [-0.24, 1.71, 30.66], [-1.22, 3.67, 30.76], [-1.22, 3.68, 28.59], [-0.24, 1.71, 28.6], [-0.24, 1.71, 26.45], [-1.22, 3.67, 26.46], [-1.22, 3.68, 24.3], [-0.23, 1.71, 24.29], [-0.23, 1.71, 22.16], [-1.22, 3.68, 22.16], [-1.22, 3.68, 20.09], [-0.2, 1.74, 19.93], [-2.2, 5.64, 30.66], [1.72, 2.69, 30.76], [1.73, 2.7, 28.59], [-2.2, 5.64, 28.6], [-2.2, 5.64, 26.45], [1.73, 2.69, 26.46], [1.71, 2.69, 24.32], [-2.2, 5.64, 24.29], [-2.2, 5.64, 22.16], [1.74, 2.71, 22.16], [1.63, 2.73, 20.12], [-2.24, 5.62, 19.93], [-1.22, 8.58, 30.66], [2.71, 5.64, 30.76], [2.71, 5.64, 28.59], [-1.22, 8.58, 28.6], [-1.22, 8.58, 26.45], [2.71, 5.64, 26.46], [2.7, 5.66, 24.32], [-1.22, 8.58, 24.3], [-1.22, 8.59, 22.28], [2.72, 5.62, 22.16], [2.74, 5.73, 20.12], [-1.22, 8.58, 19.12], [1.72, 7.6, 30.66], [-4.16, 4.66, 30.76], [-4.16, 4.66, 28.59], [1.72, 7.6, 28.6], [1.73, 7.6, 26.45], [-4.16, 4.65, 26.46], [-4.15, 4.66, 24.32], [1.73, 7.6, 24.29], [1.72, 7.6, 22.16], [-4.18, 4.64, 22.16], [-4.07, 4.63, 20.12], [1.75, 7.56, 19.93], [0.74, 4.66, 30.66], [-0.24, 6.62, 30.76], [-0.24, 6.62, 28.59], [0.74, 4.66, 28.6], [0.74, 4.66, 26.45], [-0.24, 6.62, 26.46], [-0.23, 6.61, 24.32], [0.74, 4.66, 24.29], [0.75, 4.66, 22.16], [-0.26, 6.63, 22.16], [-0.27, 6.53, 20.12], [0.72, 4.7, 19.93]], "relaxed_positions_A": [[-2.45, 2.45, 7.64], [-1.23, 3.68, 9.38], [-2.45, 2.45, 11.11], [-1.23, 3.68, 12.85], [-2.46, 2.47, 14.58], [-1.23, 3.68, 16.37], [-2.54, 2.49, 18.14], [-2.45, 4.91, 7.64], [-1.23, 6.13, 9.38], [-2.45, 4.91, 11.11], [-1.23, 6.13, 12.85], [-2.43, 4.91, 14.58], [-1.18, 6.09, 16.29], [-2.42, 4.99, 18.13], [0.0, 0.0, 7.64], [1.23, 1.23, 9.38], [0.0, 0.0, 11.11], [1.23, 1.23, 12.85], [0.0, 0.01, 14.57], [1.23, 1.23, 16.32], [-0.1, 0.01, 17.94], [0.0, 2.45, 7.64], [1.23, 3.68, 9.38], [0.0, 2.45, 11.11], [1.23, 3.68, 12.85], [-0.02, 2.45, 14.58], [1.19, 3.64, 16.29], [-0.03, 2.37, 18.13], [0.0, 4.91, 7.64], [1.23, 6.13, 9.38], [0.0, 4.91, 11.11], [1.23, 6.13, 12.85], [0.01, 4.89, 14.58], [1.23, 6.13, 16.32], [0.08, 4.87, 18.13], [0.0, 7.36, 7.64], [1.23, 8.59, 9.38], [0.0, 7.36, 11.11], [1.23, 8.59, 12.85], [0.02, 7.36, 14.57], [1.27, 8.63, 16.29], [0.01, 7.46, 17.94], [2.45, 2.45, 7.64], [3.68, 3.68, 9.38], [2.45, 2.45, 11.11], [3.68, 3.68, 12.85], [2.45, 2.44, 14.57], [3.68, 3.68, 16.18], [2.56, 2.44, 17.94], [2.45, 4.91, 7.64], [-1.23, 1.23, 9.38], [2.45, 4.91, 11.11], [-1.23, 1.23, 12.85], [2.44, 4.91, 14.57], [-1.27, 1.27, 16.29], [2.44, 4.8, 17.94], [-0.24, 1.72, 30.69], [-1.22, 3.68, 30.79], [-1.22, 3.68, 28.62], [-0.24, 1.71, 28.63], [-0.24, 1.72, 26.48], [-1.22, 3.68, 26.49], [-1.22, 3.68, 24.33], [-0.23, 1.72, 24.33], [-0.24, 1.7, 22.2], [-1.22, 3.68, 22.2], [-1.22, 3.68, 20.16], [-0.2, 1.75, 20.0], [-2.2, 5.64, 30.69], [1.72, 2.7, 30.79], [1.72, 2.7, 28.62], [-2.2, 5.64, 28.63], [-2.2, 5.64, 26.48], [1.73, 2.69, 26.49], [1.71, 2.69, 24.36], [-2.21, 5.64, 24.33], [-2.2, 5.65, 22.2], [1.74, 2.71, 22.17], [1.66, 2.72, 20.11], [-2.23, 5.61, 20.0], [-1.22, 8.58, 30.69], [2.71, 5.64, 30.79], [2.71, 5.64, 28.62], [-1.22, 8.58, 28.63], [-1.22, 8.58, 26.48], [2.71, 5.64, 26.49], [2.7, 5.65, 24.36], [-1.22, 8.58, 24.32], [-1.22, 8.58, 22.31], [2.72, 5.62, 22.17], [2.73, 5.71, 20.11], [-1.22, 8.58, 19.21], [1.72, 7.6, 30.69], [-4.16, 4.66, 30.79], [-4.16, 4.66, 28.62], [1.72, 7.6, 28.63], [1.72, 7.6, 26.48], [-4.16, 4.66, 26.49], [-4.15, 4.67, 24.36], [1.73, 7.6, 24.33], [1.71, 7.61, 22.2], [-4.18, 4.64, 22.17], [-4.1, 4.63, 20.11], [1.76, 7.57, 20.0], [0.74, 4.66, 30.69], [-0.24, 6.62, 30.79], [-0.24, 6.62, 28.62], [0.74, 4.66, 28.63], [0.74, 4.66, 26.48], [-0.24, 6.62, 26.49], [-0.23, 6.61, 24.36], [0.74, 4.67, 24.33], [0.76, 4.66, 22.2], [-0.26, 6.64, 22.17], [-0.26, 6.56, 20.11], [0.71, 4.69, 20.0]], "largest_force_eV_per_A": 0.023}, "run_times": ["structure search with the learned potential PET-MAD and D3 (116 atoms): 99 s on 16 vCPUs (Intel Xeon).", "r²SCAN+rVV10 relaxation of a slab in our DFT code, 3 runs (56 to 116 atoms): 43 to 1,056 s each on 16 vCPUs (AMD EPYC, Intel Xeon).", "r²SCAN+rVV10 single point of a slab in our DFT code (116 atoms): 760 s on 60 vCPUs (Intel Xeon).", "r²SCAN+rVV10 single point of a slab in our DFT code, 2 runs (56 to 60 atoms): 72 to 82 s each on 16 vCPUs (AMD EPYC, Intel Xeon)."]}